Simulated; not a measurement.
{"series": "Ions by the loss of H from MoH₆₋ₙFₙ, in the gas", "what_changes": "the number of H ligands that F replaces, n", "about": "These values are gathered from the members' own records, and the series may have further members that aren't given here. A pair of members is compared in the methods that have both. The methods disagree on it if two put it in opposite orders, each by more than any stated margin, and it's otherwise too close to tell if one is within that margin. Signs are counted likewise. A percentage is null where the mean size is within the margin. Agreement between methods doesn't show that they're right.", "quantities": [{"quantity": "the threshold at 0 K of dissociative attachment, with the electron on what is lost, in eV", "methods_and_checks": ["A threshold is the least energy that an electron has to bring for the parts at rest, with no barrier or resonance calculated, and a negative one means that the step gives out energy. Single points in PySCF, in a triple-zeta basis with diffuse functions (quadruple zeta for CCSD(T)), on ωB97X-D3(BJ) structures, with a shared spin–orbit shift and, unless the value is vertical, zero-point energy. A member may never have been made. Each ion has the lowest form that any start reached. Other isomers weren't searched for, and may lie lower. Thresholds of attachment aren't checked against measurements."], "members": [{"member": "e⁻ + MoH6 → MoH5 + H⁻", "ωB97M-V": 1.77, "PBE0-D3(BJ)": 1.9, "r²SCAN-D4": 1.86, "B2GP-PLYP-D3(BJ)": 2.04, "CCSD(T)": 1.9}, {"member": "e⁻ + MoH2F4 → MoHF4 + H⁻", "ωB97M-V": 0.73, "PBE0-D3(BJ)": 0.9, "r²SCAN-D4": 1.03, "B2GP-PLYP-D3(BJ)": 0.99, "CCSD(T)": 0.87}, {"member": "e⁻ + MoHF5 → MoF5 + H⁻", "ωB97M-V": 0.29, "PBE0-D3(BJ)": 0.49, "r²SCAN-D4": 0.71, "B2GP-PLYP-D3(BJ)": 0.58, "CCSD(T)": 0.45}], "agreement": {"margin": 0.05, "all methods": {"on_each_member's_sign": {"agree": 3, "disagree": 0}, "on_each_pair's_order": {"agree": 3, "disagree": 0}}, "PBE0-D3(BJ) against ωB97M-V": {"on_each_member's_sign": {"agree": 3, "disagree": 0}, "on_each_pair's_order": {"agree": 3, "disagree": 0}, "mean_difference": 0.167, "mean_absolute_difference_as_percent_of_the_mean_size": 17.9, "mean_absolute_difference_in_changes_between_members_as_percent_of_their_mean_size": 4.7}, "r²SCAN-D4 against ωB97M-V": {"on_each_member's_sign": {"agree": 3, "disagree": 0}, "on_each_pair's_order": {"agree": 3, "disagree": 0}, "mean_difference": 0.27, "mean_absolute_difference_as_percent_of_the_mean_size": 29.0, "mean_absolute_difference_in_changes_between_members_as_percent_of_their_mean_size": 22.3}, "B2GP-PLYP-D3(BJ) against ωB97M-V": {"on_each_member's_sign": {"agree": 3, "disagree": 0}, "on_each_pair's_order": {"agree": 3, "disagree": 0}, "mean_difference": 0.273, "mean_absolute_difference_as_percent_of_the_mean_size": 29.4, "mean_absolute_difference_in_changes_between_members_as_percent_of_their_mean_size": 2.0}, "CCSD(T) against ωB97M-V": {"on_each_member's_sign": {"agree": 3, "disagree": 0}, "on_each_pair's_order": {"agree": 3, "disagree": 0}, "mean_difference": 0.143, "mean_absolute_difference_as_percent_of_the_mean_size": 15.4, "mean_absolute_difference_in_changes_between_members_as_percent_of_their_mean_size": 2.0}}}, {"quantity": "the threshold at 0 K of dissociative ionisation, in eV", "methods_and_checks": ["A threshold is the least energy that an electron has to bring for the parts at rest, with no barrier or resonance calculated, and a negative one means that the step gives out energy. Single points in PySCF, in a triple-zeta basis with diffuse functions (quadruple zeta for CCSD(T)), on ωB97X-D3(BJ) structures, with a shared spin–orbit shift and, unless the value is vertical, zero-point energy. A member may never have been made. Each ion has the lowest form that any start reached. Other isomers weren't searched for, and may lie lower. The check that follows covers only the members that are marked as within it. On 16 measured thresholds of dissociative ionisation (of halomethanes, three hydrides and three carbonyls), ωB97M-V is off by a mean of 0.25 eV (2.1%), which passes the limit of 3% that was set beforehand, as do its trends."], "members": [{"member": "e⁻ + MoH6 → MoH5⁺ (rearranged) + H + 2 e⁻", "note": "MoH5⁺ has 2 new H–H contacts at a bonding distance (0.86 Å). So this value isn't comparable with an intact ion's.", "ωB97M-V": 9.91, "PBE0-D3(BJ)": 9.93, "r²SCAN-D4": 10.23, "B2GP-PLYP-D3(BJ)": 9.97, "CCSD(T)": 10.14}, {"member": "e⁻ + MoH2F4 → MoHF4⁺ (rearranged) + H + 2 e⁻", "note": "MoHF4⁺ has 1 stretched or broken Mo–H bond (2.77 Å) and 1 new F–H contact at a bonding distance (0.94 Å). So this value isn't comparable with an intact ion's. In ωB97M-V, MoHF4⁺ is a mixture of spins (⟨S²⟩ is 0.98, against 0.00 for a pure singlet), and no energy is corrected for that. The run of MoHF4⁺ with spin–orbit coupling didn't converge in its own spin, so its values lack that shift.", "ωB97M-V": 10.73, "PBE0-D3(BJ)": 10.79, "r²SCAN-D4": 11.3, "B2GP-PLYP-D3(BJ)": 10.86, "CCSD(T)": 10.95}, {"member": "e⁻ + MoHF5 → MoF5⁺ + H + 2 e⁻", "ωB97M-V": 11.29, "PBE0-D3(BJ)": 11.14, "r²SCAN-D4": 11.07, "B2GP-PLYP-D3(BJ)": 11.06, "CCSD(T)": 11.27}], "agreement": {"margin": 0.05, "all methods": {"on_each_member's_sign": {"agree": 3, "disagree": 0}, "on_each_pair's_order": {"agree": 2, "disagree": 1}}, "PBE0-D3(BJ) against ωB97M-V": {"on_each_member's_sign": {"agree": 3, "disagree": 0}, "on_each_pair's_order": {"agree": 3, "disagree": 0}, "mean_difference": -0.0233, "mean_absolute_difference_as_percent_of_the_mean_size": 0.7, "mean_absolute_difference_in_changes_between_members_as_percent_of_their_mean_size": 15.2}, "r²SCAN-D4 against ωB97M-V": {"on_each_member's_sign": {"agree": 3, "disagree": 0}, "on_each_pair's_order": {"agree": 2, "disagree": 1}, "mean_difference": 0.223, "mean_absolute_difference_as_percent_of_the_mean_size": 3.5, "mean_absolute_difference_in_changes_between_members_as_percent_of_their_mean_size": 57.2}, "B2GP-PLYP-D3(BJ) against ωB97M-V": {"on_each_member's_sign": {"agree": 3, "disagree": 0}, "on_each_pair's_order": {"agree": 3, "disagree": 0}, "mean_difference": -0.0133, "mean_absolute_difference_as_percent_of_the_mean_size": 1.3, "mean_absolute_difference_in_changes_between_members_as_percent_of_their_mean_size": 26.1}, "CCSD(T) against ωB97M-V": {"on_each_member's_sign": {"agree": 3, "disagree": 0}, "on_each_pair's_order": {"agree": 3, "disagree": 0}, "mean_difference": 0.143, "mean_absolute_difference_as_percent_of_the_mean_size": 1.5, "mean_absolute_difference_in_changes_between_members_as_percent_of_their_mean_size": 18.1}}}, {"quantity": "the threshold at 0 K of dissociative attachment, with the electron on what remains, in eV", "methods_and_checks": ["A threshold is the least energy that an electron has to bring for the parts at rest, with no barrier or resonance calculated, and a negative one means that the step gives out energy. Single points in PySCF, in a triple-zeta basis with diffuse functions (quadruple zeta for CCSD(T)), on ωB97X-D3(BJ) structures, with a shared spin–orbit shift and, unless the value is vertical, zero-point energy. A member may never have been made. Each ion has the lowest form that any start reached. Other isomers weren't searched for, and may lie lower. Thresholds of attachment aren't checked against measurements."], "members": [{"member": "e⁻ + MoH6 → MoH5⁻ + H", "ωB97M-V": 0.94, "PBE0-D3(BJ)": 0.99, "r²SCAN-D4": 1.06, "B2GP-PLYP-D3(BJ)": 1.09, "CCSD(T)": 1.07}, {"member": "e⁻ + MoH2F4 → MoHF4⁻ + H", "ωB97M-V": -1.72, "PBE0-D3(BJ)": -1.59, "r²SCAN-D4": -1.17, "B2GP-PLYP-D3(BJ)": -1.64, "CCSD(T)": -1.64}, {"member": "e⁻ + MoHF5 → MoF5⁻ + H", "note": "CCSD(T) is unsure, since its triples move it by 0.67 eV for this value.", "ωB97M-V": -2.29, "PBE0-D3(BJ)": -2.09, "r²SCAN-D4": -1.49, "B2GP-PLYP-D3(BJ)": -2.16, "CCSD(T)": -2.19}], "agreement": {"margin": 0.05, "all methods": {"on_each_member's_sign": {"agree": 3, "disagree": 0}, "on_each_pair's_order": {"agree": 3, "disagree": 0}}, "PBE0-D3(BJ) against ωB97M-V": {"on_each_member's_sign": {"agree": 3, "disagree": 0}, "on_each_pair's_order": {"agree": 3, "disagree": 0}, "mean_difference": 0.127, "mean_absolute_difference_as_percent_of_the_mean_size": 7.7, "mean_absolute_difference_in_changes_between_members_as_percent_of_their_mean_size": 4.6}, "r²SCAN-D4 against ωB97M-V": {"on_each_member's_sign": {"agree": 3, "disagree": 0}, "on_each_pair's_order": {"agree": 3, "disagree": 0}, "mean_difference": 0.49, "mean_absolute_difference_as_percent_of_the_mean_size": 29.7, "mean_absolute_difference_in_changes_between_members_as_percent_of_their_mean_size": 21.1}, "B2GP-PLYP-D3(BJ) against ωB97M-V": {"on_each_member's_sign": {"agree": 3, "disagree": 0}, "on_each_pair's_order": {"agree": 3, "disagree": 0}, "mean_difference": 0.12, "mean_absolute_difference_as_percent_of_the_mean_size": 7.3, "mean_absolute_difference_in_changes_between_members_as_percent_of_their_mean_size": 2.2}, "CCSD(T) against ωB97M-V": {"on_each_member's_sign": {"agree": 3, "disagree": 0}, "on_each_pair's_order": {"agree": 3, "disagree": 0}, "mean_difference": 0.103, "mean_absolute_difference_as_percent_of_the_mean_size": 6.3, "mean_absolute_difference_in_changes_between_members_as_percent_of_their_mean_size": 1.5}}}]}